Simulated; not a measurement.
{"formula": "MgHfRh2", "space_group": "P4/mmm", "property": "orbital make-up of the electronic states", "method": {"name": "r²SCAN, with Löwdin's projections of the states", "program": "our DFT code", "known_error": "In our tests on 61 crystals, our DFT code and VASP agreed within 0.05 eV on a centre and 1 point on a share nine times in ten, but another choice of orbitals often changes a share by 10 to 60% of itself, and typically moves a centre by 0.1 eV, or by 0.3 for an early metal's d and 0.7 for a metal's p."}, "notes": ["Our DFT code projects the states on free atoms' orbitals, made orthogonal by Löwdin's method, and our own script averages over energy, so counts and shares are approximate.", "A shell's centre is the mean energy of the middle 80% of its filled states, over all its element's atoms, and its marks are the means around their 10% and 90% points. Its count includes its share of the bonds, so a formally empty shell has one too.", "Energies are from the Fermi level, and states are counted down to −12 eV, or −17 for Hf 5d. A shell may have gaps between its marks, so its centre is a mean and needn't be a level. Weight in a distant band can pull a mark far out, and the centre too.", "Densities of states are of both spins, and are converged to about 5%, except beside narrow peaks and in dips. Those at the Fermi level are averaged over about 0.1 eV, so beside a steep edge they take in its tail.", "The rest of the states lies in shells that aren't named, such as most elements' outer s, or in no orbital, as between the atoms. Most metals' empty p shells aren't projected on, so their neighbours' counts and shares take in part of that weight.", "These states are calculated without spin–orbit coupling, which would split Hf 5d."], "values": {"filled_shells": {"Hf 5d": {"electrons_per_atom": 3.0, "centre_eV": -3.38, "lower_mark_eV": -5.0, "upper_mark_eV": -1.0}, "Rh 4d": {"electrons_per_atom": 8.5, "centre_eV": -3.05, "lower_mark_eV": -4.6, "upper_mark_eV": -1.7}}, "states_at_the_fermi_level_per_eV_per_atom": 0.12, "mean_states_per_eV_per_atom_in_ranges_from_the_fermi_level": {"−1.5 to 0 eV": 0.34, "−0.3 to 0 eV": 0.11, "0 to 0.3 eV": 0.16, "0 to 1.5 eV": 0.57}, "shares_at_the_fermi_level_percent": {"Hf 5d": 36, "Rh 4d": 29, "the rest": 35}, "states_at_the_fermi_level_per_eV_per_atom_of_its_element": {"Hf 5d": 0.17, "Rh 4d": 0.069}}, "structure": {"cell": {"a": 4.403, "c": 3.267}, "sites": [["Mg", "1a", 0, 0, 0], ["Hf", "1c", 0.5, 0.5, 0], ["Rh", "2e", 0, 0.5, 0.5]], "relaxed_in": "r²SCAN", "starting_structure": "a calculated one from the Open Quantum Materials Database"}, "ground_state": {"method": "r²SCAN", "program": "our DFT code", "energy_above_hull_meV_per_atom": 21, "magnetic_order": "none"}, "notes_on_the_results": {"notes": ["Within 1.5 eV of the Fermi level the density of states, per eV and atom and averaged over about 0.1 eV, is highest (0.89) at +0.70 eV. Within 1.5 eV of the Fermi level it is lowest (0.11) at −0.20 eV.", "The remaining notes are on the crystal's structure and ground state.", "The crystal lies 21 meV per atom above another structure of this formula, one from the Materials Project in space group Fm-3m."]}, "run_times": {"this_property": ["Our DFT code, r²SCAN single point with density of states (4 atoms, 704 k-points, 4,500-point k-mesh for the density of states): 37 s on 4 vCPUs (Intel Xeon)."]}}